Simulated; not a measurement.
{"material": "amorphous Ni₆₄Zr₁₉Ti₁₇", "nominal_atomic_percent": {"Ni": 64.0, "Ti": 17.0, "Zr": 19.0}, "how_its_cells_were_made": "The learned potential PET-MAD-S 1.6 cooled 6 melts of about 100 atoms (starting temperature 1800 to 2100 K) at 14 to 16 K/ps, with its pressure corrected to DFT's, to 45% of their starting temperature, and then to 300 K in a few ps. VASP, in r²SCAN at one k-point, without spin, then relaxed each glass's atoms and volume at 0 K. So fast a quench leaves more disorder than a real glass has, and the composition may really crystallise or unmix.", "cell": "Number 5 of 6. One cell's values scatter about the glass's.", "atoms_in_the_cell": {"Ni": 64, "Ti": 17, "Zr": 19}, "structure": {"method": "A learned potential's quench, relaxed in r²SCAN by VASP.", "cubic_cell_side_angstrom": 11.106, "positions_angstrom": {"Ni": [[6.09, 8.75, 8.88], [7.39, 2.94, 8.62], [10.64, 8.28, 9.78], [0.89, 1.32, 9.69], [9.34, 5.9, 6.89], [1.22, 9.96, 2.67], [4.01, 6.88, 0.7], [5.81, 2.67, 6.47], [2.23, 1.0, 3.01], [4.83, 4.03, 4.57], [7.92, 5.33, 8.75], [1.94, 9.91, 6.68], [7.83, 6.43, 11.01], [10.13, 5.91, 9.35], [4.39, 0.44, 6.42], [6.83, 0.71, 6.02], [4.89, 7.09, 7.43], [3.99, 5.52, 2.66], [0.64, 8.6, 4.66], [1.33, 5.19, 3.58], [10.4, 0.63, 2.41], [2.78, 8.93, 0.35], [1.28, 0.09, 0.71], [7.27, 8.77, 3.62], [9.28, 9.41, 5.3], [8.26, 2.03, 2.04], [8.73, 8.56, 0.57], [2.47, 1.4, 5.48], [8.09, 6.92, 2.29], [3.45, 5.55, 8.53], [4.56, 10.18, 10.25], [9.89, 3.88, 8.03], [5.75, 2.77, 10.84], [7.76, 0.53, 8.3], [0.23, 0.16, 7.57], [7.35, 7.29, 7.32], [2.62, 3.12, 9.04], [2.41, 7.64, 7.49], [10.3, 6.22, 3.48], [4.08, 1.98, 1.55], [7.07, 2.75, 4.25], [7.96, 1.39, 10.7], [5.92, 7.63, 5.37], [6.03, 5.54, 1.1], [5.73, 10.3, 2.75], [2.67, 0.82, 8.02], [0.7, 2.52, 4.29], [8.11, 4.59, 2.35], [9.46, 2.21, 4.3], [7.27, 10.2, 10.23], [5.18, 3.91, 8.75], [10.27, 1.98, 0.3], [1.64, 2.45, 0.97], [1.58, 5.07, 1.24], [8.01, 10.65, 1.63], [8.4, 4.68, 4.66], [0.88, 6.47, 5.49], [5.66, 9.94, 5.05], [2.04, 4.0, 5.52], [0.45, 8.76, 0.75], [4.66, 8.08, 3.26], [9.25, 0.46, 6.43], [3.88, 7.94, 9.51], [9.49, 10.04, 8.38]], "Ti": [[8.42, 2.66, 6.43], [9.67, 1.71, 8.87], [8.37, 8.0, 9.31], [6.01, 0.58, 0.76], [8.0, 0.26, 3.96], [7.37, 9.62, 6.77], [5.98, 3.41, 2.17], [6.19, 6.09, 3.56], [10.61, 4.45, 5.31], [3.64, 3.2, 6.96], [0.73, 2.37, 7.11], [3.22, 1.16, 10.57], [3.6, 10.52, 1.73], [4.28, 9.42, 7.47], [5.8, 6.19, 9.58], [8.57, 7.11, 5.0], [2.78, 3.43, 3.06]], "Zr": [[1.64, 9.85, 9.34], [1.99, 7.44, 2.5], [4.85, 1.34, 4.09], [3.1, 9.71, 4.56], [10.25, 6.37, 0.85], [9.87, 8.99, 2.84], [10.58, 3.54, 2.33], [0.16, 0.09, 4.84], [3.49, 6.27, 5.3], [5.45, 1.09, 8.73], [0.43, 3.85, 10.27], [3.73, 4.31, 0.07], [8.19, 3.9, 10.92], [6.08, 8.45, 0.82], [6.48, 5.05, 6.56], [9.93, 10.61, 10.86], [1.74, 6.8, 10.27], [1.11, 5.29, 7.65], [10.8, 8.2, 7.13]]}}, "density": {"method": "The volume that VASP's r²SCAN gave after the learned potential's quench.", "known_error": "Against 31 measured amorphous metals it was 3% high on average, and its root-mean-square error in a change was 9%.", "g_per_cm3": 7.64}, "resistivity": {"method": "Calculated by the Kubo–Greenwood formula, in r²SCAN without spin, by our plane-wave PAW DFT code, at 500 eV on a shifted 3×3×3 mesh. The formula's delta function is broadened to a half-width of 0.1 eV at 1/e of its height. The conductivity is averaged over the axes. The structure is VASP's relaxed one, with no thermal motion, so the temperature enters only by the Fermi function. Spin–orbit coupling, localisation beyond the cell, and a real sample's impurities, voids and surfaces are left out.", "known_error": "It narrowly missed our bar on 93 measured amorphous metals with under 40% of Mn, Fe and Co. It was about 10% low on average, and the root-mean-square error of the logarithm was 26% (32% among films), against 53% for one constant. By a split made afterwards, the 71 that are based on transition metals give 21% against 28%, with 83% of clearly different pairs in the right order, where our bar is 85%. All ten that measure over 300 µΩ cm came out at 0.4 to 0.7 of that. Only one of the 93 held nitrogen, and none was a boride or phosphide of an early transition metal.", "at_300_k_microohm_cm": 169.0, "at_other_broadenings_microohm_cm": {"0.05 eV": 175.0, "0.2 eV": 163.0, "0.4 eV": 167.0}, "notes_on_the_results": {"cautions": ["Among the checked alloys that were calculated at 100 to 200 µΩ cm, one constant did as well as this method (22%), so a small difference from another such alloy may not be real."]}}, "density_of_states": {"method": "Our sums over the same levels, in r²SCAN without spin, by our plane-wave PAW DFT code, each broadened by exp(−x²/s²) with s = 0.15 eV, and counting both spins.", "known_error": "It wasn't checked against measurements. A measured Sommerfeld coefficient is larger than the bare one, by the electrons' coupling to vibrations and spins.", "at_the_fermi_level_per_ev_and_atom": 0.76}, "run_times": ["r²SCAN ground state and Kubo–Greenwood sums in our DFT code (100 atoms): 275 s on 16 vCPUs (AMD EPYC)."]}